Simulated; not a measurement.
{"formula": "Ac2TiVO6", "space_group": "P2_1/c", "property": "orbital make-up of the electronic states", "method": {"name": "r²SCAN+U (U = 1.4 eV on Ti and 1 eV on V), with Löwdin's projections of the states", "program": "our DFT code", "known_error": "In our tests on eleven compounds of Cr to Ni, VASP's U, which acts on other orbitals than our DFT code's, gave the d states 1 to 9 points more of the valence edge, in one made the lowest empty state another band's, and moved the d states' centre up by up to 0.4 eV and the anion's p down by up to 0.6 in the five where those were compared, while another choice of orbitals often changes a share by 10 to 60% of itself."}, "notes": ["Our DFT code projects the states on free atoms' orbitals, made orthogonal by Löwdin's method, and our own script averages over energy, so counts and shares are approximate.", "A shell's centre is the mean energy of the middle 80% of its filled states, over all its element's atoms, and its marks are the means around their 10% and 90% points. Its count includes its share of the bonds, so a formally empty shell has one too.", "What a shell has below the lowest energy that is counted, as in the 2s bands of N, O and F, is left out, so its count can be short.", "Energies are from the valence-band top, and states are counted down to −12 eV. A shell may have gaps between its marks, so its centre is a mean and needn't be a level. Weight in a distant band can pull a mark far out, and the centre too.", "The U lowers the filled states of the shell that it acts on and raises the empty ones, so these figures depend on its size.", "The shares of the highest filled and the lowest empty state are means over any states that are degenerate with them. Those within 0.3 eV can differ, since a flatter band nearby can outweigh that state.", "The rest of the states lies in shells that aren't named, such as most elements' outer s, or in no orbital, as between the atoms. Most metals' empty p shells aren't projected on, so their neighbours' counts and shares take in part of that weight.", "The d shell of Ac is wide enough to take in part of the neighbours' states, so its weight in the filled states can be too high.", "The f shell of Ac is empty in the free atom, so its count is mixed in from other states, and its weight in the filled states depends much on the projection.", "r²SCAN puts the empty f levels of Ac too low, so their share of the lowest empty states can be too high.", "The values leave out spin–orbit coupling.", "The remaining notes are on the crystal's structure and ground state.", "In our tests on oxides, the gap in r²SCAN with a U missed measured ones by 0.5 eV on average, and was about as often too wide as too narrow.", "r²SCAN+U can choose the wrong magnetic order, or give one to a crystal that really has none."], "caution": "The crystal's structure or ground state is in some doubt; see the notes after the results.", "structure": {"cell": {"a": 5.702, "b": 5.652, "c": 9.817, "beta": 125.4}, "sites": [["Ac", "4e", 0.2472, 0.0123, 0.7502], ["Ti", "2a", 0, 0, 0], ["V", "2d", 0.5, 0, 0.5], ["O", "4e", 0.1954, 0.2402, 0.4692], ["O", "4e", 0.2273, 0.7278, 0.4696], ["O", "4e", 0.3003, 0.0051, 0.2424]], "relaxed_in": "r²SCAN+U (U = 1.4 eV on Ti and 1 eV on V)", "starting_structure": "a calculated one from the Alexandria database"}, "values": {"filled_shells": {"Ac 6d": {"electrons_per_atom": 1.1, "centre_eV": -5.46, "lower_mark_eV": -6.7, "upper_mark_eV": -3.8}, "Ac 5f": {"electrons_per_atom": 0.4, "centre_eV": -4.9, "lower_mark_eV": -6.7, "upper_mark_eV": -3.1}, "Ti 3d": {"electrons_per_atom": 1.9, "centre_eV": -5.65, "lower_mark_eV": -6.8, "upper_mark_eV": -1.8}, "V 3d": {"electrons_per_atom": 3.4, "centre_eV": -1.6, "lower_mark_eV": -5.9, "upper_mark_eV": -0.2}, "O 2p": {"electrons_per_atom": 4.8, "centre_eV": -4.96, "lower_mark_eV": -6.5, "upper_mark_eV": -3.5}}, "shares_within_0.3_eV_of_the_valence_band_top_percent": {"V 3d": 79, "O 2p": 13, "Ti 3d": 4, "Ac 6d": 2, "Ac 5f": 1, "the rest": 1}, "shares_within_0.3_eV_of_the_conduction_band_bottom_percent": {"Ti 3d": 74, "O 2p": 10, "Ac 6d": 6, "V 3d": 6, "Ac 5f": 2, "the rest": 2}, "shares_of_the_highest_filled_state_percent": {"V 3d": 80, "O 2p": 17, "Ac 5f": 1, "Ti 3d": 1, "the rest": 1}, "shares_of_the_lowest_empty_state_percent": {"Ti 3d": 74, "V 3d": 10, "Ac 6d": 7, "O 2p": 5, "Ac 5f": 3, "the rest": 1}}, "ground_state": {"method": "r²SCAN+U", "program": "our DFT code", "energy_above_hull_meV_per_atom": 0, "magnetic_order": "antiferromagnetic"}, "notes_on_the_results": {"notes": ["The remaining notes are on the crystal's structure and ground state.", "The lowest calculated mixture of competing phases rests on the fitted energy of V, with which that metal's compounds are usually off by 0.1 eV for each of its atoms, and seldom by over 0.3. Alloys and other metal-rich compounds of V are left out in r²SCAN+U, and one of them might lower the mixture.", "In its magnetic order, a distortion shifts atoms by up to 0.02 Å, which is averaged out in the structure that is given."]}, "run_times": {"this_property": ["Our DFT code, r²SCAN+U single point with density of states (40 atoms, 4×4×4 k-mesh, 7×7×7 k-mesh for the density of states, spin-polarised): 8.6 min on 16 vCPUs (Intel Xeon)."]}}